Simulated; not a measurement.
{"formula": "Sr2Hf7O16", "space_group": "R-3", "property": "electronic permittivity and Born charges", "method": {"name": "HSE06 perturbation theory, with the ions held, on the structure from r²SCAN", "program": "dft", "known_error": "In our tests of HSE06 on 19 crystals without moments, the electronic permittivity was typically 2% from the measured one, and at worst 35% too low."}, "notes": ["The indices and the reflectance, at normal incidence, hold well below the gap and above the vibrations, and the polarisability is by Clausius and Mossotti's relation. A single permittivity is a mean over directions, and the single index and the reflectance follow from the mean electronic permittivity. The principal indices are listed lowest first, and the birefringence is their spread.", "Tensors have x along a and y in the plane of a and b, and a Born tensor is that of the atom at its site's listed position, with a row for each direction of the field. An element's sites are numbered in the structure's order.", "The structure's stability wasn't tested in HSE06.", "The values leave out spin–orbit coupling.", "The remaining notes are on the crystal's structure and ground state.", "The gap in r²SCAN is typically 20 to 30% too narrow, by our tests."], "values": {"electronic_permittivity": 3.99, "refractive_index": 2.0, "principal_refractive_indices": [1.99, 1.99, 2.016], "birefringence": 0.026, "reflectance_below_the_gap": 0.111, "electronic_polarisability_Å3_per_formula_unit": 37.3, "electronic_permittivity_tensor": [[3.96, 0, 0], [0, 3.96, 0], [0, 0, 4.06]], "born_charges_e": [{"site": "Sr", "mean": 2.51, "tensor": [[2.35, 0, 0], [0, 2.35, 0], [0, 0, 2.83]]}, {"site": "Hf1", "mean": 5.57, "tensor": [[5.43, -0.03, 0], [0.03, 5.43, 0], [0, 0, 5.85]]}, {"site": "Hf2", "mean": 5.0, "tensor": [[5.23, 0.61, 0.2], [0.61, 4.75, -0.27], [0.1, -0.24, 5.01]]}, {"site": "O1", "mean": -2.61, "tensor": [[-3.1, 0.14, 0], [-0.14, -3.1, 0], [0, 0, -1.65]]}, {"site": "O2", "mean": -2.48, "tensor": [[-2.89, -0.15, 0], [0.15, -2.89, 0], [0, 0, -1.67]]}, {"site": "O3", "mean": -2.59, "tensor": [[-1.87, 0.38, -0.53], [0.37, -2.37, 0.89], [-0.56, 0.93, -3.54]]}, {"site": "O4", "mean": -2.47, "tensor": [[-2.84, -0.31, 0.12], [-0.31, -2.28, -0.02], [-0.03, 0.02, -2.28]]}]}, "structure": {"cell": {"a": 6.376, "c": 26.664}, "sites": [["Sr", "6c", 0, 0, 0.3337], ["Hf", "3a", 0, 0, 0], ["Hf", "18f", 0.0022, 0.3703, 0.8848], ["O", "6c", 0, 0, 0.2362], ["O", "6c", 0, 0, 0.4296], ["O", "18f", 0.0053, 0.2785, 0.9574], ["O", "18f", 0.0129, 0.2864, 0.1367]], "relaxed_in": "r²SCAN", "starting_structure": "a calculated one from the Materials Project"}, "ground_state": {"method": "r²SCAN", "program": "dft", "energy_above_hull_meV_per_atom": 4, "magnetic_order": "none"}, "run_times": {"this_property": ["HSE06 single point (25 atoms, 16 k-points): 20 s on 16 vCPUs (AMD EPYC).", "HSE06 DFPT permittivity and Born charges with their ground state (25 atoms, 16 k-points): 8.8 min on 16 vCPUs (AMD EPYC).", "Together these used 2.4 vCPU-hours."]}}